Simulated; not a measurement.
{"formula": "Ba2Ir2Sn2B", "space_group": "C2/m", "property": "Mössbauer parameters", "of": {"nucleus": "119Sn"}, "method": {"name": "r²SCAN", "program": "dft", "known_error": "In our tests its isomer shifts missed 27 measured ones by 0.12 mm/s on average, and its splittings were typically a quarter off, and too large for tin(II)."}, "notes": ["The parameters are for atoms at rest. Velocities are for the γ ray of 23.87 keV. The splitting has the sign of eQVzz, for the excited level's tabulated quadrupole moment Q of −132 mb (Stone, IAEA, INDC(NDS)-0833, 2021).", "The isomer shift is against CaSnO₃ or SnO₂, from the density at the nucleus by a straight line that is fitted to the measured shifts of 27 sites. How well it ranks similar crystals hasn't been tested.", "Spin–orbit coupling is left out, which can move the gradients at and beside Ir and Sn. In our tests it moved some heavy elements' by next to nothing, and Bi's in Bi₂Se₃ by over half."], "structure": {"cell": {"a": 12.438, "b": 4.611, "c": 8.152, "beta": 128.24}, "sites": [["Ba", "4i", 0.4429, 0, 0.6972], ["Ir", "4i", 0.1803, 0, 0.072], ["Sn", "4i", 0.1907, 0, 0.7573], ["B", "2a", 0, 0, 0]], "relaxed_in": "r²SCAN", "starting_structure": "a guess, made by putting other elements into another crystal's structure, and relaxing or resizing it with learned potentials"}, "values": {"sites": {"Sn": {"isomer_shift_mm_per_s": 1.95, "quadrupole_splitting_mm_per_s": -1.23, "Vzz_1e21_V_per_m2": 14.1, "asymmetry": 0.55, "Vzz_axis": "at 80° to its shortest bond (to Ir)"}}}, "ground_state": {"method": "r²SCAN", "program": "dft", "energy_above_hull_meV_per_atom": 0, "magnetic_order": "none"}, "notes_on_the_results": {"notes": ["By Löwdin's projections, Sn's valence shell holds 1.43 s and 2.80 p electrons, of which the p orbital along the axis of Vzz holds 0.84 electrons, and the two across it 0.98 each on average. These counts move charge from anions to cations, so they compare only between sites with like neighbours, and to about 0.03 electron. In our tests an imbalance of under 0.2 electron followed the gradient poorly. In a few test crystals an s electron was worth about +3.6 mm/s of shift, and a p electron −0.4."]}, "run_times": {"this_property": ["r²SCAN single point with electric field gradients, 2 runs (7 atoms): 16 s (1,080 k-points) and 22 s (2,160 k-points) on 16 vCPUs (AMD EPYC).", "r²SCAN single point (7 atoms, 480 k-points): 10 s on 16 vCPUs (AMD EPYC).", "Together these used 13 vCPU-minutes."]}}